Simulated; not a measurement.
{"formula": "Zn4BeS5", "space_group": "I-4m2", "property": "pair of antisites", "of": {"defect": "Be and Zn on each other's sites", "charge": 0}, "method": {"name": "r²SCAN supercell, relaxed in a fixed cell", "program": "dft", "known_error": "It wasn't checked against measurement; in our tests larger cells changed it by up to 0.52 eV, and may change it by more where the two atoms aren't neighbours or leave their sites."}, "notes": ["Two nearby atoms of unlike elements, from among Be and Zn, were exchanged in a supercell of 90 atoms that repeats every 11.2 Å, and all atoms were relaxed in the fixed cell.", "Only the neutral defect was calculated, though in a crystal with a gap a charged one may cost less.", "An element's sites are numbered in the order in which the structure lists them.", "The remaining notes are on the crystal's structure and ground state.", "The gap in r²SCAN is typically 20 to 30% too narrow, by our tests."], "structure": {"cell": {"a": 3.726, "c": 26.625}, "sites": [["Zn", "4e", 0, 0, 0.1981], ["Zn", "4e", 0, 0, 0.4057], ["Be", "2a", 0, 0, 0], ["S", "2c", 0, 0.5, 0.25], ["S", "4f", 0, 0.5, 0.042], ["S", "4f", 0, 0.5, 0.6462]], "relaxed_in": "r²SCAN", "starting_structure": "a calculated one, made by putting other elements into a structure from the Materials Project or the Crystallography Open Database and relaxing it with the learned potential PET-OMat"}, "values": {"energy_to_exchange_two_nearby_atoms_eV": -0.17}, "ground_state": {"method": "r²SCAN", "program": "dft", "energy_above_hull_meV_per_atom": 22, "magnetic_order": "none"}, "notes_on_the_results": {"notes": ["The cheapest pair is Be–Zn1 (5.27 Å), whose exchange takes −0.17 eV. Since that is below zero, the crystal is lower with some atoms exchanged than in this order.", "The mean distance to the atoms that were nearest to each site goes from 2.17 to 2.34 Å with Zn on Be's site (4 S) and from 2.32 to 2.15 Å with Be on Zn1's site (4 S).", "The crystal's gap in r²SCAN is 3.10 eV, and the swap leaves no level deep in it, and no free electrons or holes.", "A learned potential (PET-OMat) gave DFT its first guesses, and found no other low minimum by pushing the atoms around this pair, leaving aside any in which it goes back. Also relaxed: Be–Zn2 (3.64 Å), 0.01 eV higher."]}, "run_times": {"this_property": ["The learned potential PET-OMat, relaxations of a supercell with an antisite pair (90 atoms, 2 defect positions): 45 s on 16 vCPUs (AMD EPYC).", "r²SCAN relaxation in a fixed cell, 3 runs (90 atoms, 9 k-points, 4 steps): 36 to 42 s each on 16 vCPUs (AMD EPYC), summing to 1.9 min.", "r²SCAN single point, 6 runs (90 atoms, 9 k-points): from 25 s to 92 s (spin-polarised) on 16 vCPUs (AMD EPYC), summing to 5.5 min.", "r²SCAN single point (10 atoms, 81 k-points): 4 s on 4 vCPUs (AMD EPYC 9R45).", "Together these used 2.2 vCPU-hours.", "Its runs, timed or not, include those on the perfect crystal."]}}